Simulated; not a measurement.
{"formula": "La2Ni4SnSb3", "space_group": "P-4m2", "property": "surface energy and work function", "of": {"face": "(0 0 1)", "terminations": ["La, with Sb at 1.15 Å beneath it as cut", "Ni, with SnSb at 1.27 Å beneath it as cut"]}, "method": {"name": "r²SCAN on a slab", "program": "dft", "known_error": "In our r²SCAN tests, work functions were 0.2 eV too low on average and up to 0.7 (37 faces of 16 crystals), and five elements' mean surface energies within 21% of measurement; compounds' are untested."}, "notes": ["The slab has no spin, so any moment that Ni would take up at the face is left out.", "The surface stress is rough: in our test on one face of a metal, it went from 0.8 to 1.9 N/m with the mesh and the thickness.", "The cut breaks 20.2 La–Ni (3.44 Å), 10.1 La–Sb (3.46 Å), 10.1 La–Sn (3.46 Å) and 5.0 Ni–Sb (2.53 Å) bonds per nm², for the two new faces together.", "The slab's two sides differ, so its energy and stress are their means, and any pair of numbers is in the order of the terminations.", "The slab is bare and stoichiometric. A learned potential (PET-OMat) chose its cut and starting positions, from which r²SCAN relaxed it, with its middle held. A reconstruction may have been missed, and no other thickness was tried.", "The values leave out spin–orbit coupling."], "values": {"mean_surface_energy_J_per_m2": 1.18, "work_function_eV": [2.16, 4.41], "mean_tensile_surface_stress_averaged_over_directions_N_per_m": -0.2, "outer_atoms_move_out_from_slab_middle_A": [{"La": -0.39}, {"Ni": -0.14}]}, "structure": {"cell": {"a": 4.451, "c": 10.166}, "sites": [["La", "2g", 0, 0.5, 0.2388], ["Ni", "1a", 0, 0, 0], ["Ni", "1b", 0.5, 0.5, 0], ["Ni", "2g", 0, 0.5, 0.6252], ["Sn", "1c", 0.5, 0.5, 0.5], ["Sb", "1d", 0, 0, 0.5], ["Sb", "2g", 0, 0.5, 0.8742]], "relaxed_in": "r²SCAN", "starting_structure": "a calculated one from the Alexandria database", "slab": {"atoms": 20, "thickness_A": 20.3, "surface_cell": {"a": 4.45, "b": 4.45, "gamma": 90.0}}}, "ground_state": {"method": "r²SCAN", "program": "dft", "energy_above_hull_meV_per_atom": 6, "magnetic_order": "none"}, "run_times": {"this_property": ["The learned potential PET-OMat, first guess at the structure, which DFT may not use (10 atoms): 11 s on 4 vCPUs (AMD EPYC).", "The learned potential PET-OMat, screening and relaxations of candidate slabs, 3 runs (at most 112 atoms): from 31 s (1 face) to 4.7 min (13 faces) on 16 vCPUs (AMD EPYC), summing to 6.1 min.", "r²SCAN relaxation in a fixed cell, 3 runs (cell with vacuum): from 55 s (20 atoms, 81 k-points, 4 steps) to 2.2 min (40 atoms, 24 k-points, 8 steps) on 16 vCPUs, summing to 4.2 min.", "r²SCAN single point, 6 runs: from 13 s (10 atoms, 1,183 k-points) to 4.2 min (10 atoms, 1,125 k-points) on 16 vCPUs, summing to 11 min.", "Together these used 5.6 vCPU-hours.", "These runs were for 3 cuts of its faces together."]}}